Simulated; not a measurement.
{"formula": "MoGe2", "space_group": "Pnma", "property": "relaxed structure and formation energy", "method": {"name": "r²SCAN", "program": "dft", "known_error": "On alloys and other crystals with few anions or none in our tests, it missed measured formation enthalpies by 0.05 eV per atom and volumes by 1.5% on average. Its competing phases and elements may have used any of our builds. Put on one zero, their energies agreed within 0.13 meV per atom in nine of ten, but about one magnetic run in fifty ended in another state."}, "notes": ["A learned potential took the relaxation's first steps, and DFT finished it. No distortion of lower symmetry was looked for, except any that an order of spins or orbitals brings, so the crystal may be unstable against one.", "The hull is built from a list of measured and predicted phases of these elements, in the same method. Most of those were relaxed by a learned potential and then loosely by DFT, which in a few left the potential's cell as it was.", "In our tests the cohesive energies of 22 transition metals missed by 0.4 eV per atom on average, and a compound carries its elements' errors in proportion.", "The states at the Fermi level are averaged over about 0.1 eV.", "A label such as Ge1 counts that element's sites, in the structure's order.", "The formation energy is relative to bcc Mo and diamond Ge."], "caution": "Some of these results are doubtful; see the notes after them.", "values": {"formation_energy_eV_per_atom": -0.144, "energy_above_hull_meV_per_atom": 0, "cohesive_energy_eV_per_atom": 4.61, "band_gap_eV": 0.0, "states_at_fermi_level_per_eV_per_atom": 0.1, "unenhanced_sommerfeld_coefficient_mJ_per_K2_per_mol_of_atoms": 0.23, "density_g_per_cm3": 8.5, "volume_Å3_per_atom": 15.71, "magnetic_order": "none", "dimensions_of_bonding": 3, "is_polar": false, "nearest_neighbours_Å": {"Ge–Ge": 2.53, "Mo–Ge": 2.58}, "neighbours": {"Mo": "9 Ge at 2.58 to 2.85 Å", "Ge1": "5 Mo (2 at 2.66, 2 at 2.70 and 1 at 2.85 Å) and 5 Ge (2 at 2.70, 2 at 2.95 and 1 at 3.09 Å)", "Ge2": "5 Ge (2 at 2.53, 2 at 2.70 and 1 at 3.09 Å) and 4 Mo (1 at 2.58, 2 at 2.61 and 1 at 2.69 Å)"}, "shortest_distances_of_other_pairs_Å": {"Mo–Mo": 3.45}, "lowest_mixture_of_other_formulas": [{"formula": "Ge", "share_of_atoms": 0.556}, {"formula": "Mo3Ge", "space_group": "Pm-3n", "share_of_atoms": 0.444, "formation_energy_eV_per_atom": -0.155, "structure_is_from": "the Materials Project"}], "energy_above_that_mixture_meV_per_atom": -75}, "measured": ["Measured at an unlisted temperature: a = 6.343 Å, b = 3.451 Å and c = 8.582 Å (Nature (London) 206, 502, 1965; COD 1528384). The relaxed volume is 0.3% larger. In the measured cell, the relaxed fractional coordinates put every atom within 0.01 Å of its measured place.", "Measured on MoGe2 (phase not stated): band gap 0 eV (metallic, no gap).", "Measured on MoGe2 (β, MoSi2 type, I4/mmm): density 8.91 g/cm³ (X-ray).", "Measured on MoGe2 (β, MoSi2 type, I4/mmm): density 8.91 g/cm³ (calculated from X-ray cell).", "Measured: volume 15.65 Å³/atom (diffraction)."], "structure": {"cell": {"a": 6.349, "b": 3.462, "c": 8.575}, "sites": [["Mo", "4c", 0.2498, 0.25, 0.1711], ["Ge", "4c", 0.0632, 0.25, 0.8685], ["Ge", "4c", 0.1352, 0.25, 0.4597]], "relaxed_in": "r²SCAN", "before_relaxation": {"source": "a measured one from the Crystallography Open Database", "space_group": "Pnma", "cell": {"a": 6.343, "b": 3.451, "c": 8.582}, "sites": [["Mo", "4c", 0.2502, 0.25, 0.1716], ["Ge", "4c", 0.0631, 0.25, 0.8681], ["Ge", "4c", 0.135, 0.25, 0.4593]]}}, "notes_on_the_results": {"notes": ["Another structure of this formula, one built by analogy with a form of MoSi₂, in space group P6_222, lies 94 meV per atom above the crystal.", "Not all of this formula's structures in our list were calculated, and another may lie nearer to the crystal in energy than the one that is 94 meV per atom higher.", "The relaxed crystal is itself among the listed phases, one from the Materials Project, and the Materials Project or the COD lists a sample in its space group.", "No lower state came from starting with parallel spins.", "It has no gap, as the valence and conduction bands overlap, by at least 0.38 eV."]}, "run_times": {"relaxation_and_ground_state": ["r²SCAN single point, 4 runs (12 atoms): from 10 s (48 k-points, spin-polarised) to 19 s (168 k-points, spin-polarised, light settings) on 4 vCPUs (AMD EPYC), summing to 52 s.", "r²SCAN single point (12 atoms, 490 k-points): 13 s on 16 vCPUs (AMD EPYC).", "r²SCAN relaxation (12 atoms, 192 k-points, 6 steps): 11 s on 16 vCPUs (AMD EPYC).", "r²SCAN single point with band energies, 2 runs (12 atoms, 216 k-points): 14 s (bands at 220 k-points) and 24 s (bands at 682 k-points) on 16 vCPUs (AMD EPYC).", "r²SCAN single point with band energies, 2 runs (12 atoms, 216 k-points, bands at 17 k-points): 12 to 13 s each on 4 vCPUs (AMD EPYC).", "Together these used 22 vCPU-minutes."]}}